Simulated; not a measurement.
{"formula": "Rb4ScPu3S8", "space_group": "R-3m", "property": "relaxed structure and formation energy", "method": {"name": "r²SCAN+rVV10", "program": "dft", "known_error": "On compounds of Pa to Cm in our tests, with or without rVV10, it missed over 50 measured formation enthalpies by 0.07 to 0.08 eV per atom and 147 volumes by 2.2% on average."}, "notes": ["A learned potential took the relaxation's first steps, and DFT finished it. No distortion of lower symmetry was looked for, except any that an order of spins or orbitals brings, so the crystal may be unstable against one.", "The values with spin–orbit coupling rest on a further run, with no atom moved and the spins started along c. All the others leave it out. With Pa to Cm we haven't tested the coupling's effect on the formation energy against measurement, and it can differ much between functionals and between programs.", "The hull is built from a list of measured and predicted phases of these elements, in the same method. Most of those were relaxed by a learned potential and then loosely by DFT, which in a few left the potential's cell as it was.", "In our tests the cohesive energies of 22 transition metals missed by 0.4 eV per atom on average, and a compound carries its elements' errors in proportion.", "In our tests the cohesive energies of Th to Cm missed by up to 1 eV per atom.", "The density takes Pu's mass number as 244.", "A label such as Rb1 counts that element's sites, in the structure's order.", "The formation energy is relative to bcc Rb, hcp Sc (ferromagnetic in r²SCAN+rVV10, unlike the real metal; the moments lower that metal by about 40 meV per Sc atom), distorted δ-Pu (not its usual form, antiferromagnetic in r²SCAN+rVV10, unlike the real metal) and orthorhombic S₈.", "Our list of phases has no other structure of this formula, so none was compared.", "A partly filled 5f shell has several states in r²SCAN, and a calculation can end in one that is up to 0.1 eV per atom above the lowest, with another gap and another ranking of the magnetic orders.", "The moments on plutonium are the spins alone, without the orbital moment, which opposes the spin and is usually as large or larger. The real moments on plutonium, and their order, may be quite different, or they may vanish. With five 5f electrons plutonium's real moment is about 1 μB at most, and with six it is zero, so a larger spin here doesn't mean a larger real moment.", "Plutonium has no stable isotope, so this crystal is radioactive.", "Whether the band gap is direct is left open, since the calculated cell is nearly 4 copies of a smaller one, whose bands it folds together. r²SCAN puts the filled 5f levels of plutonium too high and the empty ones too low, so the real gap may be much wider than r²SCAN's.", "With spin–orbit coupling a gap in r²SCAN+rVV10 is usually too narrow, so it needn't be nearer the real one than the gap without.", "r²SCAN+rVV10 can choose the wrong magnetic order, or give one to a crystal that really has none."], "caution": "Some of these results are doubtful; see the notes after them.", "structure": {"cell": {"a": 8.153, "c": 22.72}, "sites": [["Rb", "3a", 0, 0, 0], ["Rb", "9e", 0.5, 0, 0], ["Sc", "3b", 0, 0, 0.5], ["Pu", "9d", 0.5, 0, 0.5], ["S", "6c", 0, 0, 0.2328], ["S", "18h", 0.1588, 0.8412, 0.5634]], "relaxed_in": "r²SCAN+rVV10", "before_relaxation": {"source": "a calculated one from the Alexandria database", "space_group": "R-3m", "cell": {"a": 8.159, "c": 22.9}, "sites": [["Rb", "3a", 0, 0, 0], ["Rb", "9e", 0.5, 0, 0], ["Sc", "3b", 0, 0, 0.5], ["Pu", "9d", 0.5, 0, 0.5], ["S", "6c", 0, 0, 0.2301], ["S", "18h", 0.1603, 0.8397, 0.5624]]}}, "values": {"formation_energy_eV_per_atom": -1.963, "energy_above_hull_meV_per_atom": 7, "cohesive_energy_eV_per_atom": 4.67, "band_gap_eV": 0.7, "density_g_per_cm3": 5.24, "volume_Å3_per_atom": 27.25, "magnetic_order": "ferromagnetic", "kind_of_order_is_decided_in_this_method": false, "net_moment_μB_per_formula_unit": 15.0, "formation_energy_with_spin_orbit_eV_per_atom": -1.951, "band_gap_with_spin_orbit_eV": 0.6, "dimensions_of_bonding": 3, "is_polar": false, "nearest_neighbours_Å": {"Sc–S": 2.66, "Pu–S": 2.79, "Rb–S": 3.28}, "neighbours": {"Rb1": "6 S at 3.40 Å [RbS₆ octahedron, angles 78 to 102°]", "Rb2": "6 S (2 at 3.28 and 4 at 3.29 Å) [RbS₆ octahedron, angles 72 to 108°]", "Sc": "6 S at 2.66 Å [ScS₆ octahedron, angles 86 to 94°]", "Pu": "6 S (2 at 2.79 and 4 at 2.81 Å) [PuS₆ octahedron, angles 81 to 99°]", "S1": "3 Pu at 2.79 Å and 3 Rb at 3.28 Å", "S2": "1 Sc at 2.66 Å, 2 Pu at 2.81 Å and 3 Rb (2 at 3.29 and 1 at 3.40 Å)"}, "lowest_mixture_of_other_formulas": [{"formula": "RbPuS2", "space_group": "R-3m", "share_of_atoms": 0.75, "formation_energy_eV_per_atom": -1.953, "structure_is_by_analogy": true}, {"formula": "RbScS2", "space_group": "R-3m", "share_of_atoms": 0.25, "formation_energy_eV_per_atom": -2.024}], "energy_above_that_mixture_meV_per_atom": 7}, "notes_on_the_results": {"notes": ["Through its 6 S, Sc shares edges with 6 Pu. Through its 6 S, Pu shares edges with 2 Sc and 4 Pu. That count leaves out Rb.", "The magnetic order is undecided, since the lowest states are too close to rank with confidence.", "Spin–orbit coupling changes the gap by at most a third, and on average narrows the direct gaps by under a third of the least one, so the bands are taken not to be inverted by it."]}, "run_times": {"relaxation_and_ground_state": ["The learned potential PET-OMat, first guess at the structure, which DFT may not use (16 atoms): 6 s on 4 vCPUs (AMD EPYC).", "r²SCAN+rVV10 single point (16 atoms, 25 k-points, spin-polarised): 94 s on 4 vCPUs (Intel Xeon).", "r²SCAN+rVV10 single point, 10 runs (spin-polarised): from 29 s (16 atoms, 4×4×4 k-mesh, light settings) to 2.9 min (64 atoms, 16 k-points, light settings) on 16 vCPUs, summing to 11 min.", "r²SCAN+rVV10 relaxation (16 atoms, 4×4×4 k-mesh, spin-polarised, 7 steps): 3.8 min on 16 vCPUs (Intel Xeon).", "r²SCAN+rVV10 single point with band energies, 3 runs (16 atoms, spin-polarised): from 28 s (3×3×3 k-mesh, bands at 11 k-points) to 63 s (98 k-points, bands at 51 k-points) on 16 vCPUs (Intel Xeon), summing to 2.3 min.", "r²SCAN+rVV10+SOC single point with band energies, 2 runs (16 atoms, 3×3×3 k-mesh): 3.6 min (bands at 11 k-points) and 13 min (with a search for the band edges over many further k-points) on 16 vCPUs (Intel Xeon).", "Together these used 9.1 vCPU-hours."]}}